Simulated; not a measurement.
{"formula": "Cu9In11Se20", "space_group": "I-4", "property": "electric field gradients and quadrupole couplings", "method": {"name": "r²SCAN+rVV10", "program": "dft", "known_error": "In our tests on 74 crystals, 83 quadrupole couplings of various elements lay typically 10% from the measured ones, and within 25% four times in five, though small ones can be far off."}, "notes": ["The gradients are for atoms at rest. Vzz is the tensor's principal value of largest size. A coupling is the size of eQVzz/h, for the isotope's tabulated quadrupole moment Q (Stone, IAEA, INDC(NDS)-0833, 2021). A site's number counts its element's sites in the structure's order.", "Spin–orbit coupling is left out, which can move the gradients at and beside In. In our tests it moved some heavy elements' by next to nothing, and Bi's in Bi₂Se₃ by over half.", "The remaining notes are on the crystal's structure and ground state.", "r²SCAN+rVV10 puts Cu's and Ag's filled d levels too high, so such a compound's gap is typically 0.6 to 1.1 eV too narrow, and can close."], "caution": "Some of these results are doubtful; see the notes after them.", "values": {"sites": {"Cu1": {"Vzz_1e21_V_per_m2": -0.26, "asymmetry": 0.0, "Vzz_axis": "along c", "isotope": "63Cu", "quadrupole_coupling_size_MHz": 1.4, "highest_NQR_line_MHz": 0.699}, "Cu2": {"Vzz_1e21_V_per_m2": 1.27, "asymmetry": 0.84, "Vzz_axis": "towards a neighbouring Se", "isotope": "63Cu", "quadrupole_coupling_size_MHz": 6.74, "highest_NQR_line_MHz": 3.75}, "Cu3": {"Vzz_1e21_V_per_m2": 0.36, "asymmetry": 0.4, "Vzz_axis": "at 70° to its shortest bond (to Se)", "isotope": "63Cu", "quadrupole_coupling_size_MHz": 1.89, "highest_NQR_line_MHz": 0.971}, "In1": {"Vzz_1e21_V_per_m2": 0.95, "asymmetry": 0.0, "isotope": "115In", "quadrupole_coupling_size_MHz": 17.7, "highest_NQR_line_MHz": 2.95}, "In2": {"Vzz_1e21_V_per_m2": 0.74, "asymmetry": 0.0, "isotope": "115In", "quadrupole_coupling_size_MHz": 13.9, "highest_NQR_line_MHz": 2.31}, "In3": {"Vzz_1e21_V_per_m2": -1.3, "asymmetry": 0.0, "isotope": "115In", "quadrupole_coupling_size_MHz": 24.3, "highest_NQR_line_MHz": 4.05}, "In4": {"Vzz_1e21_V_per_m2": 2.2, "asymmetry": 0.7, "isotope": "115In", "quadrupole_coupling_size_MHz": 41.0, "highest_NQR_line_MHz": 6.55}, "In5": {"Vzz_1e21_V_per_m2": -3.02, "asymmetry": 0.42, "isotope": "115In", "quadrupole_coupling_size_MHz": 56.4, "highest_NQR_line_MHz": 9.26}, "Se1": {"Vzz_1e21_V_per_m2": -14.5, "asymmetry": 0.42}, "Se2": {"Vzz_1e21_V_per_m2": -15.3, "asymmetry": 0.61}, "Se3": {"Vzz_1e21_V_per_m2": -16.7, "asymmetry": 0.54}, "Se4": {"Vzz_1e21_V_per_m2": -15.1, "asymmetry": 0.56}, "Se5": {"Vzz_1e21_V_per_m2": -15.6, "asymmetry": 0.79}}}, "structure": {"cell": {"a": 13.037, "c": 11.774}, "sites": [["Cu", "2a", 0, 0, 0], ["Cu", "8g", 0.0998, 0.292, 0.4887], ["Cu", "8g", 0.103, 0.7993, 0.2509], ["In", "2b", 0, 0, 0.5], ["In", "2c", 0, 0.5, 0.25], ["In", "2d", 0, 0.5, 0.75], ["In", "8g", 0.0946, 0.8051, 0.7496], ["In", "8g", 0.1046, 0.2933, 0.0088], ["Se", "8g", 0.0337, 0.1408, 0.1299], ["Se", "8g", 0.0456, 0.6617, 0.373], ["Se", "8g", 0.0642, 0.6625, 0.9013], ["Se", "8g", 0.0647, 0.1562, 0.6215], ["Se", "8g", 0.2437, 0.7463, 0.1307]], "relaxed_in": "r²SCAN+rVV10", "starting_structure": "a calculated one from the Materials Project"}, "ground_state": {"method": "r²SCAN+rVV10", "program": "dft", "energy_above_hull_meV_per_atom": 46, "magnetic_order": "none"}, "notes_on_the_results": {"notes": ["By Löwdin's projections, Cu1's d orbitals hold 9.82 electrons, and dxy + dx²−y² − (dxz + dyz)/2 − dz² is +0.02, with z along the axis of Vzz; Cu2's d orbitals hold 9.82 electrons, and dxy + dx²−y² − (dxz + dyz)/2 − dz² is 0.00, with z along the axis of Vzz; Cu3's d orbitals hold 9.82 electrons, and dxy + dx²−y² − (dxz + dyz)/2 − dz² is 0.00, with z along the axis of Vzz. These counts move charge from anions to cations, so they compare only between sites with like neighbours, and to about 0.03 electron. A positive imbalance makes Vzz more positive, but uneven p orbitals, which aren't counted, often outweigh it.", "Where the asymmetry is near 1, Vzz's sign and axis say little."]}, "run_times": {"this_property": ["r²SCAN+rVV10 single point with electric field gradients (40 atoms, 45 k-points): 1.7 min on 16 vCPUs (Intel Xeon).", "r²SCAN+rVV10 single point (40 atoms, 45 k-points): 2.0 min on 16 vCPUs (Intel Xeon).", "Together these used 60 vCPU-minutes."]}}